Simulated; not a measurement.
{"formula": "Hf2TaAu", "space_group": "P4/mmm", "property": "plasma frequency and Fermi velocity", "method": {"name": "r²SCAN", "program": "The DFT code and BoltzTraP2 26.3.1", "known_error": "In our tests on 28 metals, its plasma frequencies missed the measured ones by 13% in the median and were mostly too high, most of all in the magnets Fe and FeSn, at 1.7 and 2.6 times the measured."}, "notes": ["BoltzTraP2 interpolated the bands from 252 irreducible k-points. The sums over the Fermi surface are at 300 K, without spin–orbit coupling. The plasma frequency is Drude's, unscreened. All electrons are taken to have one mean free path λ, which isn't calculated. Correlations that make electrons heavier are left out."], "structure": {"cell": {"a": 3.31, "c": 7.174}, "sites": [["Hf", "2g", 0, 0, 0.2478], ["Ta", "1c", 0.5, 0.5, 0], ["Au", "1d", 0.5, 0.5, 0.5]], "relaxed_in": "r²SCAN", "starting_structure": "a calculated one from the Alexandria database"}, "values": {"plasma_frequency_eV": 4.9, "rms_fermi_velocity_1e5_m_per_s": 4.75, "resistivity_times_mean_free_path_1e-16_ohm_m2": 10.4, "lowest_plasma_frequency_eV": 3.59, "highest_plasma_frequency_eV": 5.44, "resistivity_times_mean_free_path_along_best_axis_1e-16_ohm_m2": 8.89, "resistivity_times_mean_free_path_along_worst_axis_1e-16_ohm_m2": 16.1}, "ground_state": {"method": "r²SCAN", "program": "dft", "energy_above_hull_meV_per_atom": 95, "magnetic_order": "none"}, "notes_on_the_results": {"notes": ["The plasma frequency is 5.44 eV in the ab plane and 3.59 along c, with a root mean square of 4.90. On their own k-mesh, these sums have 0.80 states per eV and atom at the Fermi level.", "The resistivity times λ is 8.89 × 10⁻¹⁶ Ω m² in the ab plane and 16.1 along c, with a harmonic mean of 10.4."]}, "run_times": {"this_property": ["r²SCAN single point with band energies, 3 runs (4 atoms, 576 k-points): from 7 s (bands at 105 k-points) to 10 s (bands at 320 k-points) on 4 vCPUs (AMD EPYC), summing to 26 s.", "BoltzTraP2, band interpolation and Boltzmann transport, 2 runs (4 atoms, 5 bands): 4 s (252 irreducible k-points) and 5 s (105 irreducible k-points) on 4 vCPUs (Intel Xeon).", "Together these used 2.3 vCPU-minutes."]}}